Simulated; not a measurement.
{"material": "amorphous Ta₇₄Si₁₈Ge₈ oxide", "family": "optical oxide films and glasses", "design": {"base": "Ta", "second": "Ge", "second_percent": 8, "third": "Si", "third_percent": 18, "fourth": null, "fourth_percent": 0}, "nominal_atomic_percent": {"Ge": 2.37, "O": 70.33, "Si": 5.34, "Ta": 21.96}, "method": "One cell of this glass, which learned potentials quenched from the melt and DFT then relaxed. One cell's values scatter about the glass's. Springs kept the hot anions from pairing. So fast a quench leaves more disorder than a real glass has, and the composition may really crystallise or unmix. VASP then calculated the cells in r²SCAN+rVV10 at one k-point, without spin. A learned potential proposes how the ions follow a strain or a field, and directions in which it slides are pinned. That can leave one cell's modulus a fifth too high. The moduli are Voigt's averages, an upper bound. Neighbours are counted within 1.32 times the cation's usual distance to its three nearest anions, and their means are over the cations. The mean bond length averages each kind of bond's median. The formation energy is from the elements' crystals and molecules, with no correction. The electrons' responses are plain r²SCAN's. The spectrum is of independent electrons on a finer mesh, with the empty bands raised by HSE06's shift. Tauc's line is fitted where α is 30,000 to 200,000 per cm, and no gap is given where it ends well below the cells' lowest transitions. The index is at 633 nm, from ε∞ in a finite field, with that spectrum's dispersion.", "check_against_measurements": {"summary": "Against measurements on dense films and bulk glasses of oxides and oxynitrides, this method's mean error, and its root-mean-square error in a change, were: density 1% low and 5% (45 cases); Young's modulus 18% low and 21% (29 cases); index 1% high and 3% (34 cases); dielectric constant κ 3% low and 37% (76 cases); Tauc gap 13% low and 23% (31 cases, and 1 with no value). Over amorphous materials of all sorts, they were 1% high and 2% for 50 bond lengths, and 1% high and 13% for 53 coordination numbers. No formation energy or thermal conductivity was compared.", "properties": {"density": {"bar": "met", "least_change_taken_as_resolved": "12%"}, "Young's modulus": {"bar": "missed, with an error in a change of 21% (23% among films), against a bar of 11% and 64% for predicting no change", "least_change_taken_as_resolved": "26%"}, "refractive index": {"bar": "missed, with an error in a change of 4.1% among films, against a bar of 3.5% and 19% for predicting no change", "least_change_taken_as_resolved": "7%"}, "dielectric constant κ": {"bar": "missed, with an error in a change of 37% (45% among films), against a bar of 15% and 90% for predicting no change", "least_change_taken_as_resolved": "57%"}, "Tauc gap": {"bar": "missed, with an error in a change of 23%, against a bar of 9% and 39% for predicting no change", "least_change_taken_as_resolved": "26%"}, "mean bond length": {"bar": "missed, with an error in a change of 2.7% among films, against a bar of 2% and 22% for predicting no change", "least_change_taken_as_resolved": "4%"}, "mean coordination number": {"bar": "missed, with an error in a change of 13% (15% among films), against a bar of 10% and 69% for predicting no change", "least_change_taken_as_resolved": "17%"}}}, "atoms_in_the_cell": {"Ge": 2, "O": 71, "Si": 6, "Ta": 22}, "density_g_per_cm3": 6.141, "youngs_modulus_gpa": 87.021, "mean_coordination": 5.2, "mean_bond_length_angstrom": 1.886, "formation_energy_ev_per_atom": -2.915, "static_dielectric_constant": 12.42, "refractive_index": 1.938, "tauc_gap_ev": 4.802, "bulk_modulus_gpa": 51.083, "shear_modulus_gpa": 35.779, "electronic_dielectric_constant": 3.622, "hse06_gap_between_levels_at_gamma_ev": 4.574, "failures": [], "structure_from_the_learned_potential": {"cubic_cell_side_angstrom": 11.522, "positions_angstrom": {"Ge": [[11.466, 9.298, 0.253], [4.008, 1.523, 4.796]], "O": [[6.391, 10.953, 5.463], [10.581, 1.977, 1.933], [10.242, 9.95, 5.459], [8.472, 3.772, 5.565], [9.74, 9.142, 0.534], [7.589, 9.339, 3.693], [4.594, 4.823, 4.986], [3.974, 5.383, 9.026], [9.156, 8.788, 7.77], [1.7, 5.293, 4.103], [5.265, 0.834, 8.79], [11.235, 0.371, 3.96], [2.491, 6.711, 2.185], [6.725, 2.132, 6.529], [6.269, 4.093, 1.2], [3.322, 3.987, 2.24], [4.427, 3.368, 7.602], [8.76, 4.523, 2.009], [6.215, 11.364, 2.838], [9.341, 4.578, 8.285], [6.112, 9.578, 7.874], [2.507, 4.96, 6.614], [1.459, 2.741, 0.188], [6.899, 9.334, 1.15], [7.011, 4.851, 3.878], [4.278, 0.85, 6.382], [3.401, 0.155, 3.944], [2.554, 2.033, 9.149], [7.465, 8.479, 10.035], [8.918, 10.936, 9.796], [5.021, 7.808, 9.502], [8.335, 2.455, 0.384], [0.292, 7.571, 0.051], [6.239, 3.182, 9.786], [8.905, 2.137, 9.194], [0.499, 9.929, 10.226], [2.828, 2.79, 4.75], [9.909, 4.13, 10.751], [1.01, 10.2, 1.318], [0.13, 7.225, 2.685], [10.677, 0.578, 8.108], [3.451, 9.399, 8.019], [1.752, 9.43, 3.758], [4.396, 7.161, 0.251], [11.392, 2.979, 8.995], [1.592, 1.276, 2.438], [1.627, 11.273, 8.155], [3.886, 9.777, 2.062], [3.606, 0.542, 1.22], [9.4, 6.819, 6.11], [4.242, 2.728, 11.231], [6.078, 0.871, 0.314], [7.96, 0.033, 7.726], [2.12, 5.577, 11.327], [0.22, 2.961, 4.056], [6.95, 6.684, 0.47], [0.385, 7.537, 5.403], [6.253, 4.929, 6.774], [11.239, 4.601, 6.15], [0.336, 8.7, 7.678], [8.456, 7.065, 2.507], [5.464, 2.387, 4.296], [1.136, 2.273, 6.617], [11.389, 4.69, 1.403], [4.653, 7.222, 7.08], [2.244, 7.883, 9.695], [5.076, 9.891, 11.163], [8.582, 0.14, 4.196], [3.346, 7.147, 4.461], [9.999, 9.813, 2.921], [5.312, 6.209, 2.619]], "Si": [[9.2, 0.628, 8.704], [7.148, 10.851, 4.054], [4.808, 8.529, 8.043], [9.892, 3.435, 9.317], [0.148, 1.687, 3.104], [10.003, 10.88, 4.113]], "Ta": [[4.417, 2.451, 9.196], [0.923, 1.562, 8.236], [7.11, 5.603, 2.101], [3.347, 6.562, 10.339], [6.051, 0.536, 6.991], [8.557, 8.835, 2.071], [2.89, 2.471, 1.113], [9.508, 4.962, 6.47], [5.253, 10.924, 1.217], [1.623, 9.51, 8.75], [10.536, 8.373, 6.374], [6.441, 3.777, 5.286], [5.972, 8.148, 11.26], [4.303, 5.301, 7.059], [6.525, 2.674, 0.014], [2.403, 10.808, 2.549], [9.889, 3.501, 1.032], [0.878, 6.232, 1.202], [3.756, 5.556, 3.381], [1.408, 3.875, 5.31], [7.911, 9.682, 8.733], [1.577, 7.574, 3.913]]}}, "structure_relaxed_by_dft": {"cubic_cell_side_angstrom": 11.366, "positions_angstrom": {"Ge": [[11.142, 8.946, 0.258], [3.89, 1.27, 4.81]], "O": [[6.461, 10.796, 5.432], [10.361, 1.853, 1.808], [10.056, 9.944, 5.396], [8.168, 3.908, 5.646], [9.445, 8.702, 0.544], [7.304, 9.139, 3.597], [4.377, 4.468, 4.726], [4.001, 5.25, 8.581], [9.439, 8.888, 7.993], [1.695, 4.963, 3.943], [5.307, 1.288, 8.661], [11.177, 0.097, 3.616], [2.568, 6.536, 2.175], [6.775, 1.97, 6.445], [6.191, 4.154, 1.067], [3.151, 3.665, 1.932], [4.719, 3.429, 6.908], [8.725, 4.473, 2.106], [5.979, 11.225, 2.816], [9.134, 4.878, 8.171], [6.18, 9.638, 7.904], [2.373, 4.808, 6.481], [1.406, 2.073, 10.819], [6.752, 9.321, 1.12], [6.74, 4.239, 3.723], [4.255, 0.565, 6.376], [3.208, 11.345, 3.873], [2.692, 2.742, 8.695], [7.481, 8.26, 9.914], [8.696, 11.016, 9.983], [5.085, 7.653, 9.294], [8.134, 2.39, 0.323], [0.257, 7.237, 0.065], [6.197, 3.653, 9.618], [8.681, 2.378, 9.038], [0.267, 9.541, 10.053], [2.637, 2.458, 4.87], [9.411, 4.39, 10.691], [0.872, 9.896, 1.255], [0.155, 6.771, 2.715], [10.651, 0.751, 8.564], [3.574, 9.616, 8.159], [1.786, 9.009, 3.611], [4.601, 6.728, 0.108], [11.138, 3.361, 9.079], [1.536, 1.243, 2.192], [1.81, 0.116, 8.85], [3.797, 9.567, 1.878], [3.477, 0.437, 1.002], [9.246, 7.065, 6.111], [4.186, 2.709, 10.926], [5.953, 0.891, 0.252], [8.027, 0.089, 7.756], [2.247, 5.415, 11.062], [0.122, 2.712, 4.052], [7.183, 6.935, 0.891], [0.433, 7.39, 5.494], [6.028, 5.36, 6.267], [10.954, 4.642, 5.932], [0.701, 9.161, 7.342], [8.213, 6.762, 3.121], [5.318, 2.128, 4.311], [0.873, 2.318, 6.865], [0.064, 4.303, 1.15], [4.479, 7.52, 6.869], [2.343, 7.822, 9.553], [5.03, 9.672, 10.875], [8.489, 0.066, 3.841], [3.299, 6.679, 4.739], [9.798, 9.289, 2.921], [5.167, 6.049, 2.693]], "Si": [[9.087, 0.823, 8.837], [7.016, 10.694, 3.939], [4.82, 8.618, 7.998], [9.59, 3.744, 9.241], [0.109, 1.567, 2.944], [9.863, 10.569, 3.88]], "Ta": [[4.522, 3.025, 8.721], [0.956, 1.884, 8.696], [6.953, 5.457, 2.351], [3.441, 6.401, 9.999], [6.029, 0.411, 7.033], [8.254, 8.365, 2.123], [2.72, 2.179, 0.699], [9.277, 5.169, 6.338], [5.232, 10.754, 1.111], [1.724, 9.621, 8.816], [10.523, 8.489, 6.4], [6.19, 3.56, 5.415], [5.983, 8.017, 11.109], [4.113, 5.66, 6.38], [6.336, 2.754, 11.256], [2.291, 10.488, 2.449], [9.644, 3.432, 0.989], [0.968, 5.93, 1.151], [3.561, 5.092, 3.138], [1.253, 3.588, 5.431], [8.005, 9.654, 8.832], [1.544, 7.18, 3.985]]}}, "run_times": ["melt and quench on the learned potential PET-MAD-S 1.6, 6 runs (98 to 101 atoms): 3,898 to 4,837 s each on 4 vCPUs (Intel Xeon).", "r²SCAN+rVV10 relaxation in VASP, 6 runs (98 to 101 atoms): 485 to 3,050 s each on 16 vCPUs (AMD EPYC, Intel Xeon).", "r²SCAN response to a field in VASP, 4 runs (98 to 101 atoms): 1,373 to 2,951 s each on 16 vCPUs (AMD EPYC, Intel Xeon).", "r²SCAN+rVV10 force constants in VASP, 4 runs (98 to 101 atoms): 899 to 1,540 s each on 16 vCPUs (AMD EPYC, Intel Xeon).", "r²SCAN+rVV10 elastic constants in VASP, 6 runs (98 to 101 atoms): 1,493 to 2,373 s each on 16 vCPUs (AMD EPYC, Intel Xeon).", "HSE06 levels in VASP, 4 runs (98 to 101 atoms): 208 to 309 s each on 16 vCPUs (AMD EPYC, Intel Xeon).", "r²SCAN optical spectrum in VASP, 4 runs (98 to 101 atoms): 509 to 730 s each on 16 vCPUs (AMD EPYC, Intel Xeon)."]}